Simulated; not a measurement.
{"material": "Pnma Ru₄Si₃(010) on Pm-3m YAg(111)", "family": "joints between two conductors", "design": {"substrate": "YAg", "film": "Ru4Si3", "fit": 1}, "method": "One abrupt interface between two stoichiometric slabs in vacuum, at 0 K, with the film strained to the substrate. Indices are on the axes of each space group's standard setting. Each crystal was relaxed beforehand in r²SCAN+rVV10 in VASP. The learned potential PET-MAD ranked its faces and endings, and with D3 chose the arrangement, and but for magnetic metals and some other magnets set the film's thinning and inner displacements and each slab's far face, which DFT holds as they are. r²SCAN+rVV10 in our DFT code (PAW, 480 eV, dipole correction) relaxed up to 6 Å on each side of the interface, and the same atoms of each slab alone, for up to three pairs of endings. The values are those of the pair with the highest work of separation less the cost of its two cuts, which is the potential's less what the bare slabs gain in DFT.", "check_against_measurements": {"summary": "The works were compared with published values for 30 pairs. The 6 pairs of solid elements, whose values rest on estimated surface energies, were 0.27 J/m² off (root mean square), but the 24 of a metal on a carbide, nitride or boride, mostly measured as liquid drops and then raised by 28% (the median by which the solid metals' calculated surface energies exceed their liquids' measured surface tensions), were 1.3 J/m² too high on average, and their differences hardly beat predicting none (1.15 against 1.26 J/m²). The work functions of 41 faces, nearly all of elements, were 0.31 eV off, and 0.11 eV too low on average. Works between other compounds, and the distance, are unchecked. About a fifth of the library was added after this comparison: most of its magnets, ordered alloys and semimetals, every crystal of over 24 atoms, and those with Pr, Nd or a noble gas.", "properties": {"work of separation": {"bar": "missed, with an error in a change of 1.18 J/m², against a bar of 0.45 and 1.44 for predicting no change", "least_change_taken_as_resolved": "1.45 J/m²"}, "contact potential": {"bar": "missed, with an error in a change of 0.41 eV, against a bar of 0.30 and 0.82 for predicting no change", "least_change_taken_as_resolved": "0.45 eV"}}}, "warnings": ["Only those faces of Ru₄Si₃ that have small cells were tried, so it may have one of lower energy.", "Nothing tests how far the two crystals would react in time, or whether this interface could be grown. Other faces, endings or oxygen contents can give very different values."], "caution": "Some of these results are doubtful; see the notes after them.", "substrate": {"formula": "YAg", "space_group": "Pm-3m", "lattice_lengths_A": [3.61, 3.61, 3.61], "face": "(111)", "cells_in_the_ending": 1, "outer_planes_before_relaxing": "Y, Ag at 1.0 Å, Y at 2.1 Å", "on_the_relaxed_bare_face": "each element's outermost atom lies at a depth of 0.0 Å for Y and 1.0 Å for Ag", "bare_work_function_eV": 2.65}, "film": {"formula": "Ru4Si3", "space_group": "Pnma", "lattice_lengths_A": [5.172, 4.007, 17.111], "face": "(010)", "cells_in_the_ending": 1, "outer_planes_before_relaxing": "Ru₈Si₆, Ru₈Si₆ at 2.0 Å", "on_the_relaxed_bare_face": "each element's outermost atom lies at a depth of 0.0 Å for Si and 0.1 Å for Ru", "note": "The lattice lengths are the unstrained crystal's, and the bare levels the strained film's.", "bare_work_function_eV": 4.86}, "fit": "1 cell of Ru₄Si₃(010) on 4 of YAg(111), with [100] along [10-1], in 90.3 Å² and 132 atoms; the film is strained by +3.4% and −1.3% in the plane and −0.5% along its normal", "values": {"work_of_separation_J_per_m2": 2.87, "shortest_distance_across_A": 2.54, "contact_potential_eV": 2.22}, "standard_errors": {"work_of_separation_J_per_m2": 0.1, "contact_potential_eV": 0.36, "shortest_distance_across_A": 0.05}, "definitions": {"work_of_separation_J_per_m2": "The energy to part the interface into two relaxed slabs, with the film still strained.", "shortest_distance_across_A": "The shortest distance between an atom of the substrate and one of the film.", "contact_potential_eV": "The film's work function less the substrate's, on the bare faces that join.", "standard_errors": "Rough allowances for tied endings, a field in a slab, charge in r²SCAN's bands or a semimetal's gap on the k-mesh. They aren't statistical, and leave out the method's own error."}, "search": ["the learned potential PET-MAD, with D3's dispersion, relaxed 32 placings of 2 pairs of endings, and has a work of separation of 2.95 J/m² for this one", "YAg ends, before relaxing and in one cell of its face, in Y, Ag at 1.0 Å, Y at 2.1 Å", "Ru₄Si₃ ends, before relaxing and in one cell of its face, in Ru₈Si₆, Ru₈Si₆ at 2.0 Å"], "other_endings": ["in the same DFT with YAg ending in Ag, Y at 1.0 Å, Ag at 2.1 Å, which ranks 0.20 J/m² behind: contact potential +1.49 eV and work of separation 2.67 J/m², with a bare work function of 3.37 eV for YAg and Si–Ag nearest across (its joined cell's furthest atom, of Ag, moved 0.72 Å)", "another pair of endings ties with the first, in this ranking or in the potential's alone, so its values could have come first"], "bonding": "shortest distance across 2.54 Å (Ru–Y, the film's atom first); contacts within 1.17 times their covalent radii and 0.7 Å of both atoms' shortest: Ru–Y 11.1 per nm² at 2.54–3.67 Å, Si–Ag 3.3 per nm² at 2.60–2.84 Å, Si–Y 12.2 per nm² at 2.77–3.26 Å, Ru–Ag 6.6 per nm² at 2.90–3.25 Å", "structure": {"cell_A": [[5.105, 0.0, 0.0], [0.0, 17.685, 0.0], [0.0, 0.0, 35.84]], "symbols": "Ag Y Ag Y Ag Y Ag Y Ag Y Ag Y Ag Y Ag Y Ag Y Ag Y Ag Y Ag Y Ag Y Ag Y Ag Y Ag Y Ag Y Ag Y Ag Y Ag Y Ag Y Ag Y Ag Y Ag Y Ru Ru Ru Ru Ru Ru Ru Ru Si Si Si Si Si Si Ru Ru Ru Ru Ru Ru Ru Ru Si Si Si Si Si Si Ru Ru Ru Ru Ru Ru Ru Ru Si Si Si Si Si Si Ru Ru Ru Ru Ru Ru Ru Ru Si Si Si Si Si Si Ru Ru Ru Ru Ru Ru Ru Ru Si Si Si Si Si Si Ru Ru Ru Ru Ru Ru Ru Ru Si Si Si Si Si Si", "substrate_atoms": 48, "positions_from_the_learned_potential_A": [[0.0, 2.95, 6.5], [2.55, 1.48, 7.22], [5.1, 0.0, 8.26], [5.1, 2.95, 9.35], [2.55, 1.48, 10.29], [0.0, 0.0, 11.38], [0.0, 2.95, 12.42], [2.59, 1.51, 13.47], [5.09, 0.03, 14.36], [0.22, 2.83, 15.68], [2.83, 1.44, 16.56], [0.29, 17.49, 17.38], [2.55, 7.38, 6.5], [5.1, 5.9, 7.22], [2.55, 4.42, 8.26], [2.55, 7.37, 9.35], [5.1, 5.9, 10.29], [2.55, 4.42, 11.38], [2.55, 7.37, 12.42], [0.0, 5.88, 13.42], [2.57, 4.46, 14.37], [2.48, 7.47, 15.42], [0.18, 5.76, 16.36], [2.79, 4.5, 17.3], [0.0, 11.8, 6.5], [2.55, 10.32, 7.22], [5.1, 8.84, 8.26], [5.1, 11.79, 9.35], [2.55, 10.32, 10.29], [0.0, 8.84, 11.38], [0.0, 11.79, 12.42], [2.51, 10.37, 13.5], [5.04, 8.87, 14.46], [4.91, 11.66, 15.88], [2.35, 10.24, 16.63], [4.85, 8.42, 17.6], [2.55, 16.22, 6.5], [5.1, 14.74, 7.22], [2.55, 13.26, 8.26], [2.55, 16.21, 9.35], [5.1, 14.74, 10.29], [2.55, 13.26, 11.38], [2.55, 16.21, 12.42], [0.01, 14.66, 13.58], [2.58, 13.21, 14.49], [2.6, 16.24, 15.42], [4.71, 14.6, 16.72], [2.16, 13.47, 17.51], [3.81, 8.43, 29.2], [1.26, 13.58, 29.2], [4.6, 16.06, 29.24], [2.05, 5.96, 29.24], [0.32, 3.5, 29.27], [2.87, 0.84, 29.27], [0.4, 10.75, 29.12], [2.95, 11.27, 29.12], [3.85, 13.6, 29.34], [1.3, 8.42, 29.34], [4.59, 5.94, 29.29], [2.03, 16.09, 29.29], [0.33, 0.89, 29.17], [2.88, 3.44, 29.17], [3.73, 4.7, 27.26], [1.17, 17.32, 27.27], [2.85, 14.9, 27.28], [0.31, 7.12, 27.27], [1.98, 9.51, 27.3], [4.52, 12.5, 27.29], [1.95, 2.41, 27.21], [4.5, 1.92, 27.21], [3.68, 17.28, 27.37], [1.13, 4.74, 27.36], [2.91, 7.19, 27.34], [0.35, 14.82, 27.34], [1.82, 12.16, 27.25], [4.39, 9.84, 27.25], [3.78, 8.46, 25.3], [1.22, 13.56, 25.3], [4.64, 15.96, 25.32], [2.09, 6.06, 25.32], [0.4, 3.7, 25.3], [2.95, 0.63, 25.3], [0.4, 10.76, 25.3], [2.95, 11.26, 25.29], [3.76, 13.61, 25.3], [1.21, 8.41, 25.3], [4.56, 5.99, 25.29], [2.01, 16.03, 25.29], [0.58, 1.1, 25.27], [3.13, 3.23, 25.27], [3.75, 4.72, 23.29], [1.17, 17.29, 23.26], [2.8, 14.79, 23.36], [0.27, 7.22, 23.37], [2.01, 9.55, 23.28], [4.55, 12.49, 23.25], [1.97, 2.42, 23.3], [4.53, 1.94, 23.34], [3.73, 17.24, 23.32], [1.18, 4.77, 23.31], [2.95, 7.29, 23.37], [0.37, 14.75, 23.34], [1.85, 12.17, 23.32], [4.41, 9.86, 23.34], [3.87, 8.44, 21.19], [1.28, 13.55, 21.15], [4.54, 15.78, 21.47], [2.06, 6.19, 21.53], [0.5, 3.86, 21.12], [3.06, 0.57, 21.24], [0.4, 10.74, 21.36], [2.94, 11.27, 21.31], [3.75, 13.56, 21.21], [1.22, 8.41, 21.32], [4.53, 6.08, 21.42], [2.02, 15.91, 21.38], [0.66, 1.48, 21.4], [3.26, 2.94, 21.41], [3.22, 4.6, 19.82], [0.72, 17.41, 19.92], [2.86, 15.5, 19.14], [0.45, 6.33, 19.3], [1.91, 9.23, 19.25], [4.47, 12.68, 19.09], [1.79, 2.28, 19.16], [4.33, 2.03, 19.15], [2.9, 0.13, 18.85], [0.29, 4.08, 18.62], [2.95, 7.0, 19.37], [0.34, 14.98, 19.35], [1.52, 11.57, 19.4], [4.11, 10.36, 19.43]], "relaxed_positions_A": [[0.0, 2.95, 6.5], [2.55, 1.48, 7.22], [5.1, 0.0, 8.26], [5.1, 2.95, 9.35], [2.55, 1.48, 10.29], [0.0, 0.0, 11.38], [0.0, 2.95, 12.42], [2.59, 1.51, 13.47], [5.11, 0.05, 14.33], [0.21, 2.86, 15.7], [2.81, 1.48, 16.58], [0.26, 17.49, 17.37], [2.55, 7.38, 6.5], [5.1, 5.9, 7.22], [2.55, 4.42, 8.26], [2.55, 7.37, 9.35], [5.1, 5.9, 10.29], [2.55, 4.42, 11.38], [2.55, 7.37, 12.42], [0.01, 5.87, 13.44], [2.61, 4.43, 14.39], [2.5, 7.47, 15.45], [0.16, 5.82, 16.4], [2.8, 4.54, 17.34], [0.0, 11.8, 6.5], [2.55, 10.32, 7.22], [5.1, 8.84, 8.26], [5.1, 11.79, 9.35], [2.55, 10.32, 10.29], [0.0, 8.84, 11.38], [0.0, 11.79, 12.42], [2.51, 10.35, 13.48], [5.05, 8.87, 14.42], [4.94, 11.72, 15.68], [2.36, 10.33, 16.6], [4.87, 8.56, 17.57], [2.55, 16.22, 6.5], [5.1, 14.74, 7.22], [2.55, 13.26, 8.26], [2.55, 16.21, 9.35], [5.1, 14.74, 10.29], [2.55, 13.26, 11.38], [2.55, 16.21, 12.42], [-0.0, 14.69, 13.55], [2.56, 13.21, 14.46], [2.6, 16.25, 15.44], [4.73, 14.57, 16.7], [2.18, 13.44, 17.51], [3.79, 8.43, 29.23], [1.24, 13.57, 29.23], [4.58, 16.05, 29.27], [2.03, 5.95, 29.27], [0.3, 3.49, 29.3], [2.85, 0.83, 29.3], [0.37, 10.75, 29.15], [2.93, 11.26, 29.15], [3.83, 13.59, 29.37], [1.28, 8.41, 29.37], [4.57, 5.93, 29.32], [2.01, 16.08, 29.32], [0.31, 0.89, 29.2], [2.86, 3.44, 29.2], [3.7, 4.69, 27.3], [1.15, 17.32, 27.3], [2.83, 14.89, 27.31], [0.28, 7.11, 27.31], [1.95, 9.51, 27.33], [4.5, 12.5, 27.32], [1.92, 2.4, 27.24], [4.48, 1.91, 27.24], [3.65, 17.27, 27.4], [1.1, 4.74, 27.4], [2.89, 7.19, 27.37], [0.33, 14.82, 27.37], [1.8, 12.16, 27.28], [4.37, 9.83, 27.28], [3.75, 8.46, 25.33], [1.2, 13.55, 25.33], [4.61, 15.95, 25.35], [2.07, 6.06, 25.35], [0.38, 3.7, 25.33], [2.93, 0.62, 25.33], [0.37, 10.75, 25.33], [2.93, 11.26, 25.32], [3.74, 13.61, 25.33], [1.19, 8.4, 25.33], [4.54, 5.98, 25.32], [1.98, 16.02, 25.32], [0.55, 1.1, 25.3], [3.11, 3.22, 25.3], [3.72, 4.7, 23.32], [1.16, 17.29, 23.3], [2.79, 14.84, 23.4], [0.26, 7.15, 23.41], [1.97, 9.49, 23.31], [4.52, 12.54, 23.29], [1.95, 2.41, 23.34], [4.5, 1.92, 23.36], [3.73, 17.23, 23.34], [1.17, 4.77, 23.33], [2.94, 7.25, 23.4], [0.37, 14.77, 23.38], [1.79, 12.12, 23.37], [4.32, 9.92, 23.38], [3.81, 8.4, 21.28], [1.24, 13.6, 21.22], [4.55, 15.81, 21.48], [2.03, 6.19, 21.52], [0.51, 3.81, 21.19], [3.07, 0.55, 21.22], [0.38, 10.72, 21.43], [2.93, 11.3, 21.38], [3.69, 13.6, 21.23], [1.14, 8.39, 21.31], [4.52, 6.06, 21.45], [1.99, 15.93, 21.41], [0.64, 1.42, 21.43], [3.22, 2.93, 21.43], [3.23, 4.6, 19.84], [0.72, 17.41, 19.87], [2.86, 15.47, 19.21], [0.35, 6.5, 19.31], [1.95, 9.28, 19.27], [4.44, 12.67, 19.14], [1.76, 2.31, 19.18], [4.32, 2.01, 19.13], [2.88, 0.12, 18.79], [0.3, 4.16, 18.69], [2.92, 7.02, 19.35], [0.33, 14.98, 19.34], [1.49, 11.64, 19.51], [4.11, 10.33, 19.56]], "largest_force_eV_per_A": 0.036}, "notes_on_the_results": {"warnings": ["The joined cell has rearranged, moving an atom of Si in Ru₄Si₃ by 1.2 Å, and another search could end elsewhere."]}, "run_times": ["structure search with the learned potential PET-MAD and D3 (132 atoms): 375 s on 16 vCPUs (AMD EPYC).", "r²SCAN+rVV10 relaxation of a slab in our DFT code, 5 runs (48 to 132 atoms): 99 to 1,088 s each on 16 vCPUs (Intel Xeon).", "r²SCAN+rVV10 single point of a slab in our DFT code, 5 runs (48 to 132 atoms): 79 to 393 s each on 16 vCPUs (Intel Xeon)."]}